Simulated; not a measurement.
{"formula": "FeRu6P4", "space_group": "P-6m2", "property": "Bader charges", "method": {"name": "r²SCAN, with Bader's analysis of the density", "program": "our DFT code", "known_error": "In our tests on over 100 crystals, our DFT code's and VASP's mean charges of an element differed by 0.01 e in the median, and by about 0.3 e at most, in perchlorates, where our DFT code's match a calculation with all the electrons."}, "notes": ["Sites are numbered by element in the order of the structure's list, and are given only where an element's atoms differ by 0.05 e or more.", "A Bader charge is not an oxidation state: in a salt it's usually smaller, and in an alloy it also counts how the atoms share the space.", "Our own script averages the atoms' charges, and gives any maximum of the density on a bond between two like atoms of a non-metal or metalloid to those atoms.", "Electrons between the atoms, as in an electride, count as an atom's unless the density has a maximum there.", "The remaining notes are on the crystal's structure and ground state.", "r²SCAN puts the magnetic metals Cr, Fe and Co too low in energy beside many of their compounds, so one that has been made can seem unstable, most of all where that element is among its competing phases.", "r²SCAN can give a metal moments that are too large, or that the real one lacks, and can choose the wrong order."], "caution": "The crystal's structure or ground state is in some doubt; see the notes after the results.", "structure": {"cell": {"a": 6.913, "c": 3.561}, "sites": [["Fe", "1a", 0, 0, 0], ["Ru", "3j", 0.5357, 0.4643, 0], ["Ru", "3k", 0.191, 0.809, 0.5], ["P", "1c", "1/3", "2/3", 0], ["P", "3k", 0.8123, 0.1877, 0.5]], "relaxed_in": "r²SCAN", "starting_structure": "a calculated one from the Alexandria database"}, "values": {"mean_charges_e": {"Fe": 0.9, "Ru": 0.03, "P": -0.27}, "charges_of_unlike_sites_e": {"Ru1": 0.13, "Ru2": -0.07}, "mean_basin_volumes_Å3": {"Fe": 12.0, "Ru": 14.1, "P": 12.7}}, "ground_state": {"method": "r²SCAN", "program": "our DFT code", "energy_above_hull_meV_per_atom": 64, "magnetic_order": "antiferromagnetic", "kind_of_order_is_decided_in_this_method": false}, "notes_on_the_results": {"notes": ["The remaining notes are on the crystal's structure and ground state.", "The magnetic order is undecided, since the lowest states are too close to rank with confidence."]}, "run_times": {"this_property": ["Our DFT code, r²SCAN single point with Bader charges (22 atoms, 7×7×7 k-mesh, spin-polarised): 63 s on 16 vCPUs (Intel Xeon)."]}}